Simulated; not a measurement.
{"formula": "Rh5CuZn2B2", "space_group": "P4/mbm", "property": "electric field gradients and quadrupole couplings", "method": {"name": "r²SCAN", "program": "dft", "known_error": "In our tests on 74 crystals, 83 quadrupole couplings of various elements lay typically 10% from the measured ones, and within 25% four times in five, though small ones can be far off."}, "notes": ["The gradients are for atoms at rest. Vzz is the tensor's principal value of largest size. A coupling is the size of eQVzz/h, for the isotope's tabulated quadrupole moment Q (Stone, IAEA, INDC(NDS)-0833, 2021). A site's number counts its element's sites in the structure's order."], "caution": "Some of these results are doubtful; see the notes after them.", "values": {"sites": {"Rh1": {"Vzz_1e21_V_per_m2": -3.73, "asymmetry": 0.16}, "Rh2": {"Vzz_1e21_V_per_m2": -1.5, "asymmetry": 1.0}, "Cu": {"Vzz_1e21_V_per_m2": -0.64, "asymmetry": 0.0, "Vzz_axis": "along c", "isotope": "63Cu", "quadrupole_coupling_size_MHz": 3.38, "highest_NQR_line_MHz": 1.69}, "Zn": {"Vzz_1e21_V_per_m2": -1.33, "asymmetry": 0.63, "isotope": "67Zn", "quadrupole_coupling_size_MHz": 3.91, "highest_NQR_line_MHz": 1.1}, "B": {"Vzz_1e21_V_per_m2": 0.58, "asymmetry": 0.45, "isotope": "11B", "quadrupole_coupling_size_MHz": 0.571, "highest_NQR_line_MHz": 0.295}}}, "structure": {"cell": {"a": 9.248, "c": 2.842}, "sites": [["Rh", "2c", 0, 0.5, 0.5], ["Rh", "8j", 0.0723, 0.2142, 0.5], ["Cu", "2a", 0, 0, 0], ["Zn", "4g", 0.1772, 0.6772, 0], ["B", "4g", 0.3711, 0.8711, 0]], "relaxed_in": "r²SCAN", "starting_structure": "a calculated one from the Alexandria database"}, "ground_state": {"method": "r²SCAN", "program": "dft", "energy_above_hull_meV_per_atom": 36, "magnetic_order": "none"}, "notes_on_the_results": {"notes": ["At Cu, a coarser mesh of k-points changes the gradient by 8%.", "By Löwdin's projections, Cu's d orbitals hold 9.69 electrons, and dxy + dx²−y² − (dxz + dyz)/2 − dz² is +0.03, with z along the axis of Vzz. These counts move charge from anions to cations, so they compare only between sites with like neighbours, and to about 0.03 electron. A positive imbalance makes Vzz more positive, but uneven p orbitals, which aren't counted, often outweigh it.", "At Rh1, Rh2, Zn and B, a coarser mesh of k-points may change the gradient by up to a quarter, or by 0.04 × 10²¹ V/m² where it is small.", "Where the asymmetry is near 1, Vzz's sign and axis say little."]}, "run_times": {"this_property": ["r²SCAN single point with electric field gradients, 2 runs (20 atoms): 20 s (352 k-points) and 34 s (750 k-points) on 16 vCPUs (Intel Xeon).", "r²SCAN single point (20 atoms, 352 k-points): 21 s on 16 vCPUs (Intel Xeon).", "Together these used 20 vCPU-minutes."]}}